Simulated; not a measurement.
{"formula": "Cu6InGe", "space_group": "P-6m2", "property": "plasma frequency and Fermi velocity", "method": {"name": "r²SCAN", "program": "The DFT code and BoltzTraP2 26.3.1", "known_error": "In our tests on 28 metals, its plasma frequencies missed the measured ones by 13% in the median and were mostly too high, most of all in the magnets Fe and FeSn, at 1.7 and 2.6 times the measured."}, "notes": ["BoltzTraP2 interpolated the bands from 171 irreducible k-points. The sums over the Fermi surface are at 300 K, without spin–orbit coupling. The plasma frequency is Drude's, unscreened. All electrons are taken to have one mean free path λ, which isn't calculated. Correlations that make electrons heavier are left out."], "structure": {"cell": {"a": 5.364, "c": 4.22}, "sites": [["Cu", "3j", 0.5024, 0.4976, 0], ["Cu", "3k", 0.8237, 0.1763, 0.5], ["In", "1a", 0, 0, 0], ["Ge", "1d", "1/3", "2/3", 0.5]], "relaxed_in": "r²SCAN", "starting_structure": "a calculated one from the Alexandria database"}, "values": {"plasma_frequency_eV": 7.32, "rms_fermi_velocity_1e5_m_per_s": 9.52, "resistivity_times_mean_free_path_1e-16_ohm_m2": 9.15, "lowest_plasma_frequency_eV": 7.16, "highest_plasma_frequency_eV": 7.64, "resistivity_times_mean_free_path_along_best_axis_1e-16_ohm_m2": 8.55, "resistivity_times_mean_free_path_along_worst_axis_1e-16_ohm_m2": 9.49}, "ground_state": {"method": "r²SCAN", "program": "dft", "energy_above_hull_meV_per_atom": 42, "magnetic_order": "none"}, "notes_on_the_results": {"notes": ["The plasma frequency is 7.16 eV in the ab plane and 7.64 along c, with a root mean square of 7.32. On their own k-mesh, these sums have 0.30 states per eV and atom at the Fermi level.", "The resistivity times λ is 9.49 × 10⁻¹⁶ Ω m² in the ab plane and 8.55 along c, with a harmonic mean of 9.15.", "The remaining notes are on the crystal's structure and ground state.", "Another structure of this formula, one from Alexandria in space group Pmm2, lies 11 meV per atom below the crystal."]}, "run_times": {"this_property": ["r²SCAN single point with band energies, 2 runs (8 atoms, 640 k-points): 31 s (bands at 72 k-points) and 49 s (bands at 171 k-points) on 4 vCPUs (Intel Xeon).", "r²SCAN single point with band energies (8 atoms, 640 k-points, bands at 320 k-points): 13 s on 16 vCPUs (AMD EPYC).", "BoltzTraP2, band interpolation and Boltzmann transport, 2 runs (8 atoms, 6 bands): 11 s (72 irreducible k-points) and 13 s (171 irreducible k-points) on 4 vCPUs (Intel Xeon).", "Together these used 10 vCPU-minutes."]}}